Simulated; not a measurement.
{"formula": "Ca6SnO8", "space_group": "Fm-3m", "property": "core-level binding energy in X-ray photoemission", "of": {"line": "Sn 3d5/2"}, "method": {"name": "HSE06 without the valence electrons' spin–orbit coupling, with a core electron taken out of one atom in a supercell of 60 atoms, and the valence electrons relaxed (ΔSCF)", "program": "dft", "known_error": "In our tests without moments, this calculation in HSE06 put 15 measured lines of elements past Ti too low by 0.4 to 2.8 eV, so only differences between one element's crystals should be set against measurements."}, "notes": ["The hole leaves the supercell charged. The DFT code adds 0.64 eV for its periodic images, with the electrons' permittivity of 3.3 that it gives in r²SCAN.", "Counted from the valence band's top, an energy tells as much of that top as of the atom's charge, and a spectrum that is counted from the Fermi level would lie higher.", "The energies are the calculation's own, with no measured line to set their scale. In the supercell, the DFT code's search for a lower state of the electrons was off. Satellites, vibrations and surfaces are left out.", "The remaining notes are on the crystal's structure and ground state.", "The gap in r²SCAN is typically 20 to 30% too narrow, by our tests."], "structure": {"cell": {"a": 9.521}, "sites": [["Ca", "24d", 0, 0.25, 0.25], ["Sn", "4a", 0, 0, 0], ["O", "8c", 0.25, 0.25, 0.25], ["O", "24e", 0.2208, 0, 0]], "relaxed_in": "r²SCAN", "starting_structure": "a calculated one, made by putting other elements into a structure from the Materials Project or the Crystallography Open Database and relaxing it with the learned potential PET-OMat"}, "values": {"binding_energy_from_the_valence_band_top_eV": 480.45, "counted_from": "the valence band's top"}, "ground_state": {"method": "r²SCAN", "program": "dft", "energy_above_hull_meV_per_atom": 14, "magnetic_order": "none"}, "notes_on_the_results": {"notes": ["The same calculation in plain r²SCAN gives 483.64 eV. Part of that difference is the core's own, and alike in all of the element's crystals."]}, "run_times": {"this_property": ["HSE06 single point (15 atoms, 16 k-points): 5 s on 16 vCPUs (AMD EPYC).", "r²SCAN DFPT permittivity and Born charges with their ground state (15 atoms, 4×4×4 k-mesh, 4×4×4 k-mesh for the density and further k-points of its own for the field's response): 6 s on 16 vCPUs (AMD EPYC).", "pydefect, image-charge correction: 2 s on 4 vCPUs (Intel Xeon).", "HSE06 ΔSCF core-level binding energy from a ground state and a spin-polarised core-hole run (60 atoms, 4 k-points): 9.6 min on 16 vCPUs (AMD EPYC).", "r²SCAN single point (15 atoms, 16 k-points): 6 s on 4 vCPUs (AMD EPYC).", "r²SCAN ΔSCF core-level binding energy from a ground state and a spin-polarised core-hole run (60 atoms, 4 k-points): 20 s on 16 vCPUs (AMD EPYC).", "Together these used 2.7 vCPU-hours."]}}